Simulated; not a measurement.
{"formula": "Sr2CuGe2O7", "space_group": "P-42_1m", "property": "refractive index and optical absorption", "method": {"name": "r²SCAN by independent particles, moved to HSE06's gap, without excitons, local fields, phonons or spin–orbit coupling", "program": "dft", "known_error": "We have no test on magnets, and in our tests on 54 other crystals with direct gaps over 1.2 eV, it missed the refractive index measured below the gap by 3% on average."}, "notes": ["The onsets share the error of HSE06's gap. In our tests on nine magnetic oxides of copper, HSE06's gap was always wider than the measured one, by 1.4 eV on average.", "Coordinates of k are in the reciprocal axes of the conventional cell.", "The remaining notes are on the crystal's structure and ground state.", "r²SCAN can choose the wrong magnetic order, or give one to a crystal that really has none."], "caution": "Some of these results are doubtful; see the notes after them.", "structure": {"cell": {"a": 8.295, "c": 5.209}, "sites": [["Sr", "4e", 0.1652, 0.6652, 0.4906], ["Cu", "2a", 0, 0, 0], ["Ge", "4e", 0.3595, 0.8595, 0.033], ["O", "2c", 0, 0.5, 0.8281], ["O", "4e", 0.3656, 0.8656, 0.7025], ["O", "8f", 0.0852, 0.1809, 0.8131]], "relaxed_in": "r²SCAN", "starting_structure": "a calculated one from the Materials Project"}, "values": {"refractive_index_at_long_wavelengths": 1.69, "electronic_permittivity": 2.85, "refractive_index_at_589_nm": 1.71, "refractive_index_at_589_nm_by_polarisation": {"across c": 1.72, "along c": 1.7}, "birefringence_at_long_wavelengths": 0.005, "birefringence_at_589_nm": 0.012, "abbe_number": 41, "onset_of_direct_absorption_at_1_per_μm_eV": 3.82, "onset_above_band_gap_eV": 0.01, "onset_of_direct_absorption_at_10_per_μm_eV": 3.85, "direct_absorption_at_589_nm_per_μm": 0, "efficiency_of_an_ideal_solar_cell_0.5_μm_thick_by_direct_absorption_percent": 0.2}, "ground_state": {"method": "r²SCAN", "program": "dft", "energy_above_hull_meV_per_atom": 49, "magnetic_order": "antiferromagnetic"}, "notes_on_the_results": {"notes": ["Every transition is moved up by 2.64 eV, which makes the least direct gap 3.82 eV, as in HSE06. That is also its band gap, to within 0.02 eV.", "The transition across r²SCAN's least direct gap, at a point near k = (0, 0, 0.14), is weak: its Kane energy 2|p|²/m is 0.03 eV, as a mean over polarisations (0.04 across c and 0.00 along c). That is summed over the 2 transitions within about 0.03 eV of the lowest. No transition at that point up to 3.0 eV higher has a mean Kane energy of 1 eV. But absorption is strong just above that gap, so the transition across the least direct gap doesn't describe the edge.", "Some polarisation reaches 1 per μm at 3.82 eV, and each has done so by 4.24 eV. But they don't all reach it at once until 4.42 eV. By axis, it is first reached at 3.82 eV across c and 4.24 eV along c.", "Up to 11 eV, the mean ε₂, smoothed, has 5 peaks, of which the lowest in energy and the most prominent are 0.60 at 3.9 eV, 0.31 at 4.6 eV, 0.83 at 6.2 eV and 2.9 at 10.6 eV.", "The shift exceeds the gap that it corrects, so the strength of the absorption near the edge is uncertain. Where that absorption is strong, the index is uncertain too, even at long wavelengths. In a magnet one shift for all transitions is crude, and those within an ion's own shell, which colour many such crystals, are missing.", "The remaining notes are on the crystal's structure and ground state.", "Without a U, the gap in r²SCAN of a compound with moments on an open d shell can be several times too narrow."]}, "run_times": {"this_property": ["HSE06 single point with band energies (24 atoms, 36 k-points, bands at 4 k-points, spin-polarised): 76 s on 16 vCPUs (AMD EPYC).", "r²SCAN single point with independent-particle optics, 2 runs (24 atoms, 175 k-points, spin-polarised): 86 s (1 k-point for the optics, 52 empty bands) and 12 min (96 empty bands) on 16 vCPUs (AMD EPYC).", "Together these used 3.9 vCPU-hours."]}}